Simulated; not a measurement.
{"formula": "CdGa2Se3S", "space_group": "P1", "property": "spin–orbit splittings at the band edges", "method": {"name": "r²SCAN with spin–orbit coupling", "program": "dft", "known_error": "In our tests on 11 semiconductors with no atom heavier than tellurium, r²SCAN's split-off energies were typically 5% under the measured ones (in Carrier and Wei, arXiv:cond-mat/0403409), while its gaps are usually too narrow, and its spin splittings have had only one test against measurement (Sakano et al., arXiv:1205.3005)."}, "notes": ["The bands, and so the gap, were made self-consistent with spin–orbit coupling, with no atom moved.", "The remaining notes are on the crystal's structure and ground state.", "The gap in r²SCAN+rVV10 is typically 20 to 30% too narrow, by our tests."], "structure": {"cell": {"a": 5.689, "b": 5.741, "c": 6.632, "alpha": 115.45, "beta": 114.57, "gamma": 90.68}, "sites": [["Cd", "1a", 0, 0, 0], ["Ga", "1a", 0.247, 0.7364, 0.4914], ["Ga", "1a", 0.4892, 0.4904, -0.0013], ["Se", "1a", 0.1112, 0.5757, 0.7169], ["Se", "1a", 0.5972, 0.1299, 0.7176], ["Se", "1a", 0.8593, 0.8704, 0.2773], ["S", "1a", 0.3916, 0.3996, 0.2633]], "relaxed_in": "r²SCAN+rVV10", "starting_structure": "a calculated one from the Open Quantum Materials Database"}, "values": {"r²SCAN_gap_without_the_coupling_eV": 2.15, "r²SCAN_gap_with_the_coupling_eV": 2.05, "valence_top_at": "Γ", "conduction_bottom_at": "Γ", "valence_split_off_energy_eV": 0.32, "valence_spin_splitting_meV": 0, "valence_spin_splitting_coefficient_α_eV_Å": 0.06, "conduction_spin_splitting_meV": 0, "conduction_spin_splitting_coefficient_α_eV_Å": 0.11}, "ground_state": {"method": "r²SCAN+rVV10", "program": "dft", "energy_above_hull_meV_per_atom": 3, "magnetic_order": "none"}, "notes_on_the_results": {"notes": ["Without the coupling, the valence edge at Γ has three levels within 152 meV. With it, the second pair of levels there lies 87 meV lower than the first, and the third 383 meV lower. That fits one threefold level which the crystal field has split, with a split-off energy of 317 meV, though the levels' orbitals weren't examined.", "Without the coupling, the conduction edge isn't a threefold level that lies clear of the other bands, so it gets no split-off energy.", "Spins at the valence edge: the band's two branches lie within 1 meV of each other. Near Γ they part by 2αk, with a linear coefficient α of 0.06 eV Å roughly along [2 −1 1], under 0.05 roughly along [3 2 0], and next to nothing at right angles to both. The spins keep mostly to one axis, along [2 0 3]. Their component along it makes up 99% of their squared length, with each direction of k weighted by its splitting squared. But the spin–orbit field that splits the branches keeps less to one axis than the spins do, since they follow it more fully along some axes than along others. The field's share, which is the largest α² over the sum of α² along α's three principal axes, is 81%, and counts as the overall share. Rashba's pattern makes up 21% of the spins' squared length, with the same weights.", "Spins at the conduction edge: the band's two branches lie within 1 meV of each other. Near Γ they part by 2αk, with a linear coefficient α of 0.11 eV Å roughly along [1 −3 −2], 0.09 roughly along [1 1 0], and next to nothing at right angles to both. The spins circle round the point at right angles to k, in Rashba's pattern. Their component along any one axis makes up at most 63% of their squared length, with each direction of k weighted by its splitting squared. Rashba's pattern makes up 94% of the spins' squared length, with the same weights."]}, "run_times": {"this_property": ["r²SCAN single point (7 atoms, 4×4×4 k-mesh): 18 s on 4 vCPUs (Intel Xeon).", "r²SCAN single point (7 atoms, 280 k-points): 24 s on 16 vCPUs (Intel Xeon).", "r²SCAN single point with band energies (7 atoms, 4×4×4 k-mesh, bands at 202 k-points): 19 s on 16 vCPUs (Intel Xeon).", "r²SCAN single point with band energies (7 atoms, 4×4×4 k-mesh, bands at 7 k-points): 20 s on 4 vCPUs (Intel Xeon).", "r²SCAN+SOC single point with band energies (7 atoms, 4×4×4 k-mesh, with a search for the band edges over many further k-points): 44 s on 16 vCPUs (Intel Xeon).", "Together these used 26 vCPU-minutes."]}}